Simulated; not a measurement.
{"formula": "Mn2IBrCl2", "space_group": "R3m", "property": "band gap", "method": {"name": "HSE06, without phonons or spin–orbit coupling, but for the values that name the coupling", "program": "dft", "known_error": "We have no test on such magnets, and in our tests on 44 magnetic insulators of 3d metals HSE06 missed the measured gap by 0.7 eV on average."}, "notes": ["The least direct gap is taken within one spin.", "Excitations within a partly filled d shell can absorb light far below this gap.", "That is with the moments along c, and is only an estimate, since a magnet's band edges may be other states in the two methods.", "Coordinates of k are in the reciprocal axes of the conventional cell.", "The remaining notes are on the crystal's structure and ground state.", "r²SCAN+U+rVV10 can choose the wrong magnetic order, or give one to a crystal that really has none."], "structure": {"cell": {"a": 3.87, "c": 36.852}, "sites": [["Mn", "3a", 0, 0, 0], ["Mn", "3a", 0, 0, 0.4935], ["I", "3a", 0, 0, 0.2087], ["Br", "3a", 0, 0, 0.3745], ["Cl", "3a", 0, 0, 0.6312], ["Cl", "3a", 0, 0, 0.7915]], "relaxed_in": "r²SCAN+U+rVV10 (U = 1.7 eV on Mn)", "starting_structure": "a calculated one, made by putting other elements into a structure from the Materials Project or the Crystallography Open Database and relaxing it with the learned potential PET-OMat"}, "values": {"band_gap_eV": 2.98, "gap_type": "indirect", "valence_top_at": "zone-boundary point k = (0, 0, 1.5)", "conduction_bottom_at": "zone-boundary point k = (0, 0.5, 1)", "least_direct_gap_eV": 3.49, "least_direct_gap_at": "Γ", "band_gap_with_spin_orbit_eV": 2.63, "sizes_of_the_largest_moments_within_atomic_spheres_μB": {"Mn": 4.54}}, "ground_state": {"method": "r²SCAN+U+rVV10", "program": "dft", "energy_above_hull_meV_per_atom": 35, "band_gap_eV": 2.44, "band_gap_with_spin_orbit_eV": 2.09, "magnetic_order": "ferrimagnetic"}, "notes_on_the_results": {"notes": ["Both edges belong to the spin of the negative moments.", "The gap with spin–orbit coupling is HSE06's, less the 0.35 eV that the coupling takes from the gap in r²SCAN+U+rVV10 on this structure.", "The remaining notes are on the crystal's structure and ground state.", "Its opposed Mn moments are equal, as in an antiferromagnet, and it counts as ferrimagnetic only because no symmetry relates their sites."]}, "run_times": {"this_property": ["HSE06 single point with band energies (6 atoms, 64 k-points, bands at 2 k-points, spin-polarised): 17 s on 16 vCPUs (AMD EPYC)."]}}